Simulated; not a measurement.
{"formula": "C18H12N6", "space_group": "P-1", "property": "orbital make-up of the electronic states", "method": {"name": "r²SCAN+rVV10, with Löwdin's projections of the states", "program": "our DFT code", "known_error": "In our tests on 61 crystals, our DFT code and VASP agreed within 0.05 eV on a centre and 1 point on a share nine times in ten, but another choice of orbitals often changes a share by 10 to 60% of itself, and typically moves a centre by 0.1 eV, or by 0.3 for an early metal's d and 0.7 for a metal's p."}, "notes": ["Our DFT code projects the states on free atoms' orbitals, made orthogonal by Löwdin's method, and our own script averages over energy, so counts and shares are approximate.", "A shell's centre is the mean energy of the middle 80% of its filled states, over all its element's atoms, and its marks are the means around their 10% and 90% points. Its count includes its share of the bonds, so a formally empty shell has one too.", "What a shell has below the lowest energy that is counted, as in the 2s bands of N, O and F, is left out, so its count can be short.", "Energies are from the valence-band top, and states are counted down to −12 eV. A shell may have gaps between its marks, so its centre is a mean and needn't be a level. Weight in a distant band can pull a mark far out, and the centre too.", "The shares of the highest filled and the lowest empty state are means over any states that are degenerate with them. Those within 0.3 eV can differ, since a flatter band nearby can outweigh that state.", "The rest of the states lies in shells that aren't named, such as most elements' outer s, or in no orbital, as between the atoms.", "The remaining notes are on the crystal's structure and ground state.", "In a crystal of molecules, the gap in r²SCAN+rVV10 was typically 35 to 45% narrower than by G₀W₀ in our tests."], "structure": {"cell": {"a": 7.236, "b": 10.555, "c": 10.737, "alpha": 110.93, "beta": 102.09, "gamma": 108.44}, "sites": [["C", "2i", 0.0195, 0.3086, 0.2749], ["C", "2i", 0.0164, 0.3148, 0.4056], ["C", "2i", 0.0496, 0.3094, 0.7935], ["C", "2i", 0.0615, 0.8311, 0.8428], ["C", "2i", 0.0723, 0.8188, 0.5864], ["C", "2i", 0.0766, 0.8151, 0.4476], ["C", "2i", 0.1439, 0.958, 0.8233], ["C", "2i", 0.1871, 0.932, 0.3204], ["C", "2i", 0.188, 0.447, 0.9298], ["C", "2i", 0.2758, 0.4343, 0.0509], ["C", "2i", 0.3239, 0.0683, 0.3174], ["C", "2i", 0.3472, 0.7028, 0.0513], ["C", "2i", 0.413, 0.5646, 0.175], ["C", "2i", 0.4163, 0.206, 0.4401], ["C", "2i", 0.4499, 0.7023, 0.1761], ["C", "2i", 0.4304, 0.6823, 0.693], ["C", "2i", 0.46, 0.6673, 0.5658], ["C", "2i", 0.4734, 0.1748, 0.1913], ["H", "2i", 0.0778, 0.4101, 0.2632], ["H", "2i", 0.0775, 0.4203, 0.5011], ["H", "2i", 0.0662, 0.8436, 0.9484], ["H", "2i", 0.2039, 0.0692, 0.9121], ["H", "2i", 0.2402, 0.3245, 0.0456], ["H", "2i", 0.3324, 0.5886, 0.7046], ["H", "2i", 0.3641, 0.8092, 0.0522], ["H", "2i", 0.3876, 0.2106, 0.536], ["H", "2i", 0.3874, 0.5587, 0.4722], ["H", "2i", 0.4917, 0.5579, 0.2686], ["H", "2i", 0.4432, 0.1914, 0.731], ["H", "2i", 0.4984, 0.1586, 0.0918], ["N", "2i", 0.0462, 0.3148, 0.6706], ["N", "2i", 0.0602, 0.8117, 0.1957], ["N", "2i", 0.1528, 0.9539, 0.6995], ["N", "2i", 0.2001, 0.9403, 0.4491], ["N", "2i", 0.2233, 0.5791, 0.9291], ["N", "2i", 0.3516, 0.0524, 0.1942]], "relaxed_in": "r²SCAN+rVV10", "starting_structure": "a measured one from the Crystallography Open Database"}, "values": {"filled_shells": {"C 2p": {"electrons_per_atom": 2.7, "centre_eV": -4.63, "lower_mark_eV": -9.4, "upper_mark_eV": -0.8}, "H 1s": {"electrons_per_atom": 0.7, "centre_eV": -5.51, "lower_mark_eV": -9.7, "upper_mark_eV": -2.8}, "N 2p": {"electrons_per_atom": 3.6, "centre_eV": -3.06, "lower_mark_eV": -8.7, "upper_mark_eV": -0.2}}, "shares_within_0.3_eV_of_the_valence_band_top_percent": {"N 2p": 61, "C 2p": 22, "H 1s": 4, "the rest": 13}, "shares_within_0.3_eV_of_the_conduction_band_bottom_percent": {"C 2p": 61, "N 2p": 35, "the rest": 3}, "shares_of_the_highest_filled_state_percent": {"N 2p": 59, "C 2p": 25, "H 1s": 3, "the rest": 13}, "shares_of_the_lowest_empty_state_percent": {"C 2p": 60, "N 2p": 36, "the rest": 3}}, "ground_state": {"method": "r²SCAN+rVV10", "program": "our DFT code", "energy_above_hull_meV_per_atom": 233, "magnetic_order": "none"}, "notes_on_the_results": {"notes": ["The remaining notes are on the crystal's structure and ground state.", "Its volume ends 8% smaller than in the measured structure from which it began. The calculation leaves out thermal and zero-point expansion."]}, "run_times": {"this_property": ["Our DFT code, r²SCAN+rVV10 single point with density of states (72 atoms, 36 k-points, 378-point k-mesh for the density of states): 2.9 min on 16 vCPUs (AMD EPYC)."]}}